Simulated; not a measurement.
{"formula": "Er3Pd8Sb4", "space_group": "Fm-3m", "property": "Bader charges", "method": {"name": "r²SCAN, with Bader's analysis of the density", "program": "our DFT code", "known_error": "In our tests on ten compounds of lanthanides with 4f in the core, our DFT code's charge on the lanthanide was 0.03 to 0.08 e higher than VASP's, and no other element's differed by more."}, "notes": ["Sites are numbered by element in the order of the structure's list, and are given only where an element's atoms differ by 0.05 e or more.", "A Bader charge is not an oxidation state: in a salt it's usually smaller, and in an alloy it also counts how the atoms share the space.", "Our own script averages the atoms' charges, and gives any maximum of the density on a bond between two like atoms of a non-metal or metalloid to those atoms.", "Electrons between the atoms, as in an electride, count as an atom's unless the density has a maximum there.", "The values leave out spin–orbit coupling.", "The remaining notes are on the crystal's structure and ground state.", "Er is calculated as trivalent, with its 4f electrons held in the core, so their moment and levels are left out. Its PAW file is pslibrary's, regenerated with an added f projector that was set by agreement with VASP.", "The ground state's values with spin–orbit coupling are our DFT code's without it, plus the changes that VASP finds in r²SCAN, since our DFT code can't add it with our PAW files that hold 4f electrons in the core."], "structure": {"cell": {"a": 13.124}, "sites": [["Er", "24e", 0.2262, 0, 0], ["Pd", "32f", 0.1667, 0.1667, 0.1667], ["Pd", "32f", 0.3814, 0.3814, 0.3814], ["Sb", "4a", 0, 0, 0], ["Sb", "4b", 0.5, 0.5, 0.5], ["Sb", "24d", 0, 0.25, 0.25]], "relaxed_in": "r²SCAN", "starting_structure": "a calculated one from the Materials Project"}, "values": {"mean_charges_e": {"Er": 1.69, "Pd": -0.55, "Sb": -0.16}, "charges_of_unlike_sites_e": {"Sb1": -1.53, "Sb2": 0.35, "Sb3": -0.02}, "mean_basin_volumes_Å3": {"Er": 15.4, "Pd": 18.6, "Sb": 22.0}}, "ground_state": {"method": "r²SCAN", "program": "our DFT code", "energy_above_hull_meV_per_atom": 35, "magnetic_order_without_4f_moments": "none"}, "run_times": {"this_property": ["Our DFT code, r²SCAN single point with Bader charges (30 atoms, 6×6×6 k-mesh): 50 s on 16 vCPUs (Intel Xeon)."]}}